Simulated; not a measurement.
{"formula": "Zr2RhZn", "space_group": "P4/mmm", "property": "orbital make-up of the electronic states", "method": {"name": "r²SCAN, with Löwdin's projections of the states", "program": "our DFT code", "known_error": "In our tests on 61 crystals, our DFT code and VASP agreed within 0.05 eV on a centre and 1 point on a share nine times in ten, but another choice of orbitals often changes a share by 10 to 60% of itself, and typically moves a centre by 0.1 eV, or by 0.3 for an early metal's d and 0.7 for a metal's p."}, "notes": ["Our DFT code projects the states on free atoms' orbitals, made orthogonal by Löwdin's method, and our own script averages over energy, so counts and shares are approximate.", "A shell's centre is the mean energy of the middle 80% of its filled states, over all its element's atoms, and its marks are the means around their 10% and 90% points. Its count includes its share of the bonds, so a formally empty shell has one too.", "In our tests against measurement (in arXiv:1505.05245 and arXiv:2007.11150), r²SCAN put the d states of Zn and Cd 1.6 to 3.2 eV too high.", "Energies are from the Fermi level, and states are counted down to −12 eV, or −17 for Zr 4d and Zn 3d. A shell may have gaps between its marks, so its centre is a mean and needn't be a level. Weight in a distant band can pull a mark far out, and the centre too.", "Densities of states are of both spins, and are converged to about 5%, except beside narrow peaks and in dips. Those at the Fermi level are averaged over about 0.1 eV, so beside a steep edge they take in its tail.", "The rest of the states lies in shells that aren't named, such as most elements' outer s, or in no orbital, as between the atoms. Most metals' empty p shells aren't projected on, so their neighbours' counts and shares take in part of that weight."], "structure": {"cell": {"a": 4.619, "c": 3.38}, "sites": [["Zr", "2e", 0, 0.5, 0.5], ["Rh", "1a", 0, 0, 0], ["Zn", "1c", 0.5, 0.5, 0]], "relaxed_in": "r²SCAN", "starting_structure": "a calculated one from the Alexandria database"}, "values": {"filled_shells": {"Zr 4d": {"electrons_per_atom": 3.2, "centre_eV": -2.32, "lower_mark_eV": -4.8, "upper_mark_eV": -0.4}, "Rh 4d": {"electrons_per_atom": 8.3, "centre_eV": -3.1, "lower_mark_eV": -4.1, "upper_mark_eV": -1.7}, "Zn 3d": {"electrons_per_atom": 9.9, "centre_eV": -7.53, "lower_mark_eV": -7.6, "upper_mark_eV": -7.4}}, "states_at_the_fermi_level_per_eV_per_atom": 0.71, "mean_states_per_eV_per_atom_in_ranges_from_the_fermi_level": {"−1.5 to 0 eV": 0.65, "−0.3 to 0 eV": 0.7, "0 to 0.3 eV": 0.78, "0 to 1.5 eV": 1.02}, "shares_at_the_fermi_level_percent": {"Zr 4d": 57, "Rh 4d": 24, "the rest": 19}, "states_at_the_fermi_level_per_eV_per_atom_of_its_element": {"Zr 4d": 0.81, "Rh 4d": 0.67, "Zn 3d": 0.01}}, "ground_state": {"method": "r²SCAN", "program": "our DFT code", "energy_above_hull_meV_per_atom": 75, "magnetic_order": "none"}, "notes_on_the_results": {"notes": ["Within 1.5 eV of the Fermi level the density of states, per eV and atom and averaged over about 0.1 eV, is highest (1.32) at +1.10 eV. Within 1.5 eV of the Fermi level it is lowest (0.57) at the lower end of that range."]}, "run_times": {"this_property": ["Our DFT code, r²SCAN single point with density of states (4 atoms, 704 k-points, 3,724-point k-mesh for the density of states): 39 s on 4 vCPUs (Intel Xeon)."]}}